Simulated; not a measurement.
{"formula": "C21H14BrClN2", "space_group": "P-1", "property": "point defect", "of": {"defect": "S on Cl's site"}, "method": {"name": "DD-RSH-CAM supercell at one k-point, with the atoms held where r²SCAN+rVV10 left them after a search in PBEsol, and corrected for its size", "program": "VASP 6.6.1, with our DFT code for the band gap and the permittivities, our DFT code for the search for higher spins, and pydefect 0.10.1 for the correction", "known_error": "Four deep acceptors' levels were 0.4 to 1.2 eV deeper than measured."}, "notes": ["Charges from +1 to −1 were calculated, in a supercell of 156 atoms whose images lie 10.3 Å apart. There, at one mean-value k-point, away from Γ, VASP relaxed nine defect structures with PBEsol, and then, with r²SCAN+rVV10, the best at each charge that the defect held. A relaxation stops, often at its first step in the second functional, once it is predicted to gain under 4 meV more in the first or 8 meV in the second, and that gain is counted. One that runs out of steps may have up to 50 meV left. The size correction (after Kumagai and Oba) uses a static permittivity of 2.6 to 4.2 by axis.", "Only the nearest neighbours are listed, so longer bonds may be left out.", "The remaining notes are on the crystal's structure and ground state.", "In a crystal of molecules, the gap in r²SCAN+rVV10 was typically 35 to 45% narrower than by G₀W₀ in our tests."], "caution": "Some of these results are doubtful; see the notes after them.", "values": {"host_band_gap_eV": 5.37, "stable_charges": [0, -1], "further_charges_may_be_stable": true, "transition_levels": [{"charges": "0/-1", "above_valence_band_eV": 3.02, "below_conduction_band_eV": 2.35}]}, "structure": {"cell": {"a": 5.809, "b": 8.802, "c": 16.182, "alpha": 85.43, "beta": 85.9, "gamma": 87.03}, "sites": [["C", "2i", 0.0049, 0.2645, 0.3325], ["C", "2i", 0.026, 0.6347, 0.2248], ["C", "2i", 0.0442, 0.0752, 0.851], ["C", "2i", 0.0648, 0.6368, 0.7327], ["C", "2i", 0.1664, 0.8447, 0.1353], ["C", "2i", 0.1757, 0.3395, 0.3689], ["C", "2i", 0.1865, 0.2877, 0.762], ["C", "2i", 0.19, 0.6022, 0.8778], ["C", "2i", 0.2029, 0.6991, 0.1734], ["C", "2i", 0.2205, 0.142, 0.8], ["C", "2i", 0.2253, 0.6608, 0.7952], ["C", "2i", 0.2276, 0.1691, 0.4968], ["C", "2i", 0.3092, 0.2844, 0.4392], ["C", "2i", 0.3352, 0.6365, 0.9375], ["C", "2i", 0.3536, 0.1161, 0.5635], ["C", "2i", 0.352, 0.7053, 0.4825], ["C", "2i", 0.413, 0.7529, 0.7735], ["C", "2i", 0.4392, 0.2132, 0.1676], ["C", "2i", 0.4362, 0.8213, 0.4272], ["C", "2i", 0.4813, 0.2709, 0.0858], ["C", "2i", 0.4795, 0.6538, 0.5493], ["H", "2i", 0.0509, 0.8496, 0.6519], ["H", "2i", 0.0446, 0.5322, 0.8965], ["H", "2i", 0.0719, 0.9614, 0.8807], ["H", "2i", 0.0626, 0.1214, 0.4896], ["H", "2i", 0.1906, 0.6555, 0.4728], ["H", "2i", 0.3028, 0.8957, 0.0947], ["H", "2i", 0.3031, 0.5937, 1.0017], ["H", "2i", 0.322, 0.3402, 0.7215], ["H", "2i", 0.2911, 0.0265, 0.6079], ["H", "2i", 0.2942, 0.1422, 0.1853], ["H", "2i", 0.3671, 0.636, 0.1644], ["H", "2i", 0.3851, 0.0808, 0.7896], ["H", "2i", 0.4154, 0.564, 0.5932], ["H", "2i", 0.4448, 0.7981, 0.7097], ["N", "2i", 0.0638, 0.4891, 0.2677], ["N", "2i", 0.2101, 0.4768, 0.3294], ["Br", "2i", 0.2896, 0.2184, 0.0029], ["Cl", "2i", 0.2735, 0.8916, 0.3454]], "relaxed_in": "r²SCAN+rVV10", "starting_structure": "a measured one from the Crystallography Open Database"}, "ground_state": {"method": "r²SCAN+rVV10", "program": "our DFT code", "energy_above_hull_meV_per_atom": 283, "magnetic_order": "none"}, "notes_on_the_results": {"notes": ["VASP then ran DD-RSH-CAM on three of the defect's structures and on the perfect cell, with the atoms held. Those are the states that were stable in r²SCAN or might become so, and the hybrid hasn't tested any other charge. The valence-band top is the perfect cell's highest level, moved by r²SCAN's step from its k-point to the true top, and the gap of 5.4 eV is DD-RSH-CAM's by our DFT code. DD-RSH-CAM's share of exact exchange falls from 100% at short range to 31% at long range, which is the inverse of the crystal's electronic permittivity, and is half way between at 0.4 Å.", "A charge of +1 isn't counted, since its last carriers may belong to the host, and stay near the defect only in so small a cell. But it may be a real state of the defect.", "As the Fermi level rises through the gap, the defect's charge seems to go from +1 to 0, then −1. (+1/0) isn't settled, and came out 0.36 eV above the valence-band top and 5.01 eV below the conduction-band bottom. (0/−1) lies 3.02 eV above the valence-band top and 2.35 eV below the conduction-band bottom.", "At a charge of −1, it has 1 C at 1.72 Å, where Cl had 1 C at 1.74 Å. At a charge of 0, with one unpaired electron and 37% of the atoms' spin on one S, it has 1 C at 1.70 Å, where Cl had 1 C at 1.74 Å. At a charge of +1, it has 1 C at 1.68 Å, where Cl had 1 C at 1.74 Å, and 2 H atoms have moved 0.6 to 0.7 Å towards the defect's site.", "Where a closed shell's last filled and first empty orbitals lay close in energy and were at least partly localised, our DFT code relaxed it in r²SCAN+rVV10 both without spin and as a triplet. For the charge of +1, where they lay 0.28 eV apart, the triplet was then relaxed in VASP too, and there it lies 0.32 eV lower than the closed shell once the spread carriers have moved with the band edges (0.03 eV higher before), and so takes its place. So the spin at +1 is unsure in r²SCAN+rVV10. Our DFT code then ran DD-RSH-CAM on both spins, each held at its own structure in r²SCAN+rVV10. In DD-RSH-CAM the triplet at +1 puts a carrier into a band. No state with opposed spins and no net moment was sought.", "At a charge of +1, DD-RSH-CAM leaves a force of 1.4 eV/Å, net of any in the perfect cell, on an atom, so that state might gain up to some tenths of an eV by relaxing.", "The remaining notes are on the crystal's structure and ground state.", "Its volume ends 7% smaller than in the measured structure from which it began. The calculation leaves out thermal and zero-point expansion."]}, "run_times": {"this_property": ["Our DFT code, r²SCAN DFPT permittivity and Born charges with their ground state (78 atoms, 12 k-points, further k-points of its own for the field's response): 43 s on 16 vCPUs (Intel Xeon).", "Our DFT code, RPA@r²SCAN dielectric matrix at one q-point with its ground state (78 atoms, 2 k-points, 3,428 empty bands, 100 eV screening cutoff): 8.6 min on 16 vCPUs (Intel Xeon).", "Our DFT code, DD-RSH-CAM single point (78 atoms, 8 k-points): 3.6 min on 32 vCPUs (Intel Xeon).", "Our DFT code, DD-RSH-CAM's screened stand-in single point with band energies (78 atoms, 8 k-points, bands at 4 k-points): 3.6 min on 32 vCPUs (AMD EPYC).", "Our DFT code, r²SCAN single point, 2 runs (78 atoms): 12 s (12 k-points) and 40 s (56 k-points) on 16 vCPUs (Intel Xeon).", "Our DFT code, r²SCAN single point with band energies, 4 runs (78 atoms): from 16 s (24 k-points, bands at 4 k-points) to 74 s (12 k-points, bands at 59 k-points) on 16 vCPUs (Intel Xeon), summing to 2.6 min.", "Our DFT code, HSE06 single point with band energies (78 atoms, 8 k-points, bands at 4 k-points): 5.5 min on 32 vCPUs (Intel Xeon).", "Our DFT code, r²SCAN DFPT Γ-point phonons, permittivity and Born charges with their ground state (78 atoms, 12 k-points, further k-points of its own for the field's response): 4.8 min on 16 vCPUs (Intel Xeon).", "pydefect, finite-size charge corrections, 13 runs: 2 to 5 s each on 4 vCPUs, summing to 42 s.", "Our DFT code, r²SCAN+rVV10 relaxation of a supercell's atoms, to compare its spins, 2 runs (156 atoms, 1 k-point): 2.2 min (4 steps) and 9.5 min (spin-polarised, 9 steps) on 4 vCPUs (Intel Xeon).", "Our DFT code, DD-RSH-CAM single point of a supercell, to compare its spins, 2 runs (156 atoms, 1 k-point): 7.5 min and 36 min (spin-polarised) on 4 vCPUs (Intel Xeon).", "Its runs, timed or not, include those on the perfect crystal, and the semilocal search for the defect's structures."]}}